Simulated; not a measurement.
{"reaction": "TiCl(NMe2)3 → Ti(NMe2)3 + Cl", "what": "Loss of Cl from chlorotris(dimethylamido)titanium as a radical, in the gas", "ligands": {"NMe2": "dimethylamido"}, "about": "Each species is calculated as one uncharged molecule in vacuum, in its lowest form found, whatever its form in a real solid, liquid or vapour. Molecules are chosen to fill series, and some have never been made.", "series": ["Loss of Cl from MCl(NMe2)3 as a radical, in the gas", "Loss of X from Ti(NMe2)3X as a radical, in the gas", "Loss of Cl from TiClZ3 as a radical, in the gas", "Loss of Cl from TiClₙ(NMe2)₄₋ₙ as a radical, in the gas"], "method": {"program": "The DFT code, in Gaussian basis sets, with all electrons and scalar relativity (X2C).", "structures": "Shapes, conformers and spins were searched with the learned potential OrbMol-v2. The lowest few of each spin were then relaxed in PBE0-D3(BJ), which also gave the harmonic vibrations. That used x2c-TZVPPall on C and H, and the energies' basis on other atoms.", "energies": "Single points on those structures, each with a search for lower electronic states, in x2c-TZVPPall (quadruple zeta from K on) with added diffuse functions, and with no counterpoise correction. Open shells are unrestricted, and so is a singlet where that lowers it. Each species has the spin that is lowest in ωB97M-V, which is the main method. ωB97M(2) is a double hybrid. Its second-order term can fail badly for a partly filled d shell, above all in the first row.", "CCSD(T)": "On restricted Hartree–Fock orbitals, in x2c-TZVPPall, plus MP2's change on going to x2c-QZVPPall with added diffuse functions. Hf to Hg instead have cc-pwCVTZ-PP and cc-pwCVQZ-PP, with core potentials. The valence is correlated, with any shells just under it, and the rest is frozen. It isn't extrapolated to a complete basis.", "thermal_terms": "An ideal gas at 1 bar, of rigid rotors with PBE0-D3(BJ)'s unscaled harmonic vibrations. The entropy of modes under about 100 cm⁻¹ is damped by Grimme's formula. Only one conformer counts, so entropies and free energies of floppy molecules are rough. All the methods share these terms, and the spin–orbit shift.", "charges_and_bond_orders": "Intrinsic charges and spin populations come from the DFT code's own form of intrinsic atomic orbitals, and bond orders are Wiberg–Mayer indices in similar orbitals.", "spin_orbit_coupling": "Only degenerate radicals' first-order lowering is counted, from their PBE0 orbitals, or for a free atom from the DFT code's built-in PBE atom."}, "check_against_measurements": "On 30 measured transition metals' bond enthalpies (nearly all to F, Cl or methyl, and none of them to Zr or Hf), ωB97M-V is off by a mean of 18 kJ/mol (4.8%), and passes the marks that were set beforehand. Its changes between like molecules are 23% off, and 47 of the 49 clear ones have the right sign. The other methods' mean errors are PBE0-D3(BJ) 3.7%, r²SCAN-D4 6.2%, ωB97M(2) 5.3%, CCSD(T) 3.8% on 25. CCSD(T)'s leaves out 1 case with a free Cu atom or opposed spins, withheld by a rule made after this check showed that such values can be far off.", "check_of_the_search": "Of 139 random reactions that were searched again, with 2.5 times the effort and other random starts, 0 of 263 species and 2 of 32 saddles came out over 4 kJ/mol lower. The largest fall in a barrier was 41 kJ/mol (13%). The reaction enthalpies moved by a mean of 0.1 kJ/mol (0.04%). That leaves out 1 whose repeat hadn't ended.", "products_less_reactants": {"enthalpy_at_298_K_kJ_per_mol": {"ωB97M-V": 466.8, "PBE0-D3(BJ)": 472.7, "r²SCAN-D4": 496.4, "ωB97M(2)": 489.7, "CCSD(T)": 487.9}, "agreement": "The 5 values agree on its sign. They span 30 kJ/mol, or 6% of ωB97M-V's.", "its_parts_kJ_per_mol": {"ωB97M-V electronic energy": 474.7, "spin–orbit shift": -3.7, "PBE0-D3(BJ) zero-point energy": -6.9, "heating to 298 K": 2.7}, "PBE0-D3(BJ)_entropy_at_298_K_J_per_mol_K": 140, "ωB97M-V_Gibbs_energy_at_1_bar_kJ_per_mol": {"298 K": 425, "500 K": 396, "700 K": 368}, "D3(BJ)_dispersion's_part_of_PBE0's_value_kJ_per_mol": 14.7}, "the_broken_bond_in_PBE0-D3(BJ)": {"ligand": "Cl", "distances_Å": {"Ti–Cl": 2.274}, "bond_order": 0.74, "relaxed_force_constant_N_per_m": 185, "ligand's_intrinsic_charge_e": -0.53, "ligand's_Bader_charge_e": -0.7, "electronic_energy_to_part_the_unrelaxed_fragments_kJ_per_mol": 514, "their_relaxation_afterwards_kJ_per_mol": {"the rest": -34, "the ligand": 0}}, "ceilings_on_the_rate": {"method": "A rough ceiling, as no path was searched: the equilibrium constant, times the rate at which the two products would rejoin if every collision of hard spheres 5 Å across did so, and at most kT/h. A barrier to rejoining, a change of spin or the need to line up makes the real rate lower, perhaps by powers of ten. It's the forward rate alone, in the high-pressure limit, so a small molecule at a reactor's pressure can be far slower, and a surface far faster. The rates aren't checked against measurements, and an error of 10 kJ/mol changes one 8-fold at 300 °C. The methods share their entropies, whose error can be tenfold too, and isn't in the spread.", "200 °C": {"log10_of_the_rate_per_s": {"ωB97M-V": -34.3, "PBE0-D3(BJ)": -35.0, "r²SCAN-D4": -37.6, "ωB97M(2)": -36.8, "CCSD(T)": -36.7}, "spread_across_methods_in_powers_of_ten": 3.3, "in_ωB97M-V": {"set_by": "the products' parting", "ΔH_kJ_per_mol": 467, "log10_of_the_prefactor_of_exp(−ΔH/RT)_per_s": 17.2}}, "300 °C": {"log10_of_the_rate_per_s": {"ωB97M-V": -25.4, "PBE0-D3(BJ)": -25.9, "r²SCAN-D4": -28.1, "ωB97M(2)": -27.4, "CCSD(T)": -27.3}, "spread_across_methods_in_powers_of_ten": 2.7, "in_ωB97M-V": {"set_by": "the products' parting", "ΔH_kJ_per_mol": 467, "log10_of_the_prefactor_of_exp(−ΔH/RT)_per_s": 17.2}}, "400 °C": {"log10_of_the_rate_per_s": {"ωB97M-V": -19.1, "PBE0-D3(BJ)": -19.5, "r²SCAN-D4": -21.4, "ωB97M(2)": -20.8, "CCSD(T)": -20.7}, "spread_across_methods_in_powers_of_ten": 2.3, "in_ωB97M-V": {"set_by": "the products' parting", "ΔH_kJ_per_mol": 467, "log10_of_the_prefactor_of_exp(−ΔH/RT)_per_s": 17.2}}}, "species": [{"species": "TiCl(NMe2)3", "name": "chlorotris(dimethylamido)titanium", "formula": "C6H18ClN3Ti", "spin": "singlet", "starts_relaxed": {"by the learned potential": 32, "by DFT, until clearly higher": 1}, "in_PBE0-D3(BJ)": {"bonds_to_the_centre": [{"ligand": "Cl", "count": 1, "distances_Å": {"Ti–Cl": 2.274}, "bond_order": 0.74, "relaxed_force_constant_N_per_m": 185, "ligand's_intrinsic_charge_e": -0.53}, {"ligand": "NMe2", "count": 3, "distances_Å": {"Ti–N": 1.872}, "bond_order": 1.06, "relaxed_force_constant_N_per_m": 336, "ligand's_intrinsic_charge_e": -0.25}], "angles_degrees": {"Cl–Ti–N": [111, 112], "N–Ti–N": [107]}, "centre's_charge_e": {"intrinsic": 1.26, "Bader": 2.08}, "dipole_moment_D": 3.42, "highest_filled_level_eV": -6.52, "orbital_gap_eV": 5.7, "zero_point_energy_kJ_per_mol": 647.8, "entropy_at_298_K_J_per_mol_K": 542, "strongest_harmonic_infrared_bands_[cm⁻¹,km/mol]": [[614, 170], [988, 381], [1300, 147], [2982, 575], [3023, 174]], "atoms_Å": "Ti 0.000 0.000 0.000; Cl 0.144 2.235 -0.390; C 1.720 -1.980 -1.516; N 0.687 -0.986 -1.435; C 0.128 -0.630 -2.719; H 1.339 -2.914 -1.953; H 2.555 -1.643 -2.146; H 2.107 -2.207 -0.523; H -0.335 -1.498 -3.209; H -0.643 0.139 -2.610; H 0.894 -0.228 -3.394; C 2.329 -0.041 1.543; N 0.958 -0.495 1.531; C 0.573 -1.183 2.731; H 3.029 -0.882 1.639; H 2.516 0.653 2.372; H 2.572 0.489 0.616; H -0.468 -1.500 2.671; H 0.690 -0.544 3.617; H 1.190 -2.078 2.892; C -2.588 -1.522 -0.412; N -1.774 -0.542 0.251; C -2.485 0.214 1.256; H -3.449 -1.057 -0.913; H -2.984 -2.258 0.301; H -2.003 -2.057 -1.160; H -1.829 0.956 1.723; H -3.335 0.759 0.824; H -2.869 -0.439 2.051"}}, {"species": "Ti(NMe2)3", "name": "tris(dimethylamido)titanium", "formula": "C6H18N3Ti", "spin": "doublet", "⟨S²⟩_in_ωB97M-V": 0.754, "starts_relaxed": {"by the learned potential": 32, "by DFT, until clearly higher": 1}, "in_PBE0-D3(BJ)": {"bonds_to_the_centre": [{"ligand": "NMe2", "count": 3, "distances_Å": {"Ti–N": 1.912}, "bond_order": 0.94, "relaxed_force_constant_N_per_m": 294, "ligand's_intrinsic_charge_e": -0.37}], "angles_degrees": {"N–Ti–N": [120]}, "centre's_charge_e": {"intrinsic": 1.12, "Bader": 1.73}, "centre's_intrinsic_spin_population": 1.11, "dipole_moment_D": 0.0, "highest_filled_level_eV": -4.65, "orbital_gap_eV": 4.0, "zero_point_energy_kJ_per_mol": 640.9, "entropy_at_298_K_J_per_mol_K": 517, "strongest_harmonic_infrared_bands_[cm⁻¹,km/mol]": [[599, 210], [991, 456], [1292, 172], [2966, 762], [3002, 274]], "atoms_Å": "Ti 0.000 0.000 0.000; C 2.470 1.646 0.042; N 1.031 1.610 0.056; C 0.455 2.928 0.118; H 2.889 0.636 0.031; H 2.859 2.181 -0.837; H 2.869 2.151 0.934; H 0.750 3.463 1.033; H -0.637 2.882 0.096; H 0.770 3.545 -0.736; C -2.789 -0.985 0.243; N -1.807 -0.005 0.630; C -2.342 0.972 1.542; H -2.372 -1.697 -0.473; H -3.659 -0.514 -0.237; H -3.162 -1.555 1.107; H -2.731 0.500 2.455; H -1.574 1.685 1.849; H -3.170 1.542 1.092; C 1.922 -1.640 -1.560; N 0.781 -1.607 -0.683; C 0.298 -2.927 -0.370; H 1.687 -2.147 -2.507; H 2.773 -2.170 -1.108; H 2.254 -0.629 -1.811; H -0.545 -2.882 0.324; H -0.036 -3.466 -1.269; H 1.077 -3.539 0.106"}}, {"species": "Cl", "name": "chlorine atom", "formula": "Cl", "smiles": "[Cl]", "spin": "doublet", "⟨S²⟩_in_ωB97M-V": 0.752}], "run_times": ["search over shapes, conformers and spins, with the learned potential OrbMol-v2, 2 runs (28 to 29 atoms): 298 to 570 s each on 4 vCPUs (AMD EPYC).", "PBE0-D3(BJ) relaxations and vibrations, in the DFT code, 2 runs (28 to 29 atoms): 239 to 360 s each on 16 vCPUs (AMD EPYC).", "single points in four functionals, with PBE0's charges and bond orders, in the DFT code, 2 runs (28 to 29 atoms): 211 to 231 s each on 16 vCPUs (AMD EPYC).", "PBE0-D3(BJ) relaxations and vibrations, in the DFT code (1 atoms): 5 s on 4 vCPUs (Intel Xeon).", "single points in four functionals, with PBE0's charges and bond orders, in the DFT code (1 atoms): 7 s on 4 vCPUs (Intel Xeon).", "CCSD(T) in a triple-zeta basis, and MP2 in a quadruple-zeta one, in the DFT code, 2 runs (28 to 29 atoms): 53 to 116 s each on one H200.", "CCSD(T) in a triple-zeta basis, and MP2 in a quadruple-zeta one, in the DFT code (1 atoms): 4 s on 4 vCPUs (AMD EPYC).", "PBE0-D3(BJ) single points of the two unrelaxed fragments, in the DFT code (28 atoms): 28 s on 8 vCPUs (AMD EPYC)."]}